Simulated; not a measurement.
{"formula": "SrPdP", "space_group": "P2_13", "property": "relaxed structure and formation energy", "method": {"name": "r²SCAN", "program": "dft", "known_error": "On compounds other than oxides and halides in our tests, it missed measured formation enthalpies by 0.06 eV per atom and volumes by 1.6% on average. Its competing phases and elements may have used any of our builds. Put on one zero, their energies agreed within 0.13 meV per atom in nine of ten, but about one magnetic run in fifty ended in another state."}, "notes": ["A learned potential took the relaxation's first steps, and DFT finished it. No distortion of lower symmetry was looked for, except any that an order of spins or orbitals brings, so the crystal may be unstable against one.", "The hull is built from a list of measured and predicted phases of these elements, in the same method. Most of those were relaxed by a learned potential and then loosely by DFT, which in a few left the potential's cell as it was.", "In our tests the cohesive energies of 22 transition metals missed by 0.4 eV per atom on average, and a compound carries its elements' errors in proportion.", "The states at the Fermi level are averaged over about 0.1 eV.", "The formation energy is relative to fcc Sr (ferromagnetic in r²SCAN, unlike the real metal; the moments lower that metal by about 8 meV per Sr atom), fcc Pd (ferromagnetic in r²SCAN, unlike the real metal; the moments lower that metal by about 10 meV per Pd atom) and black P (measured enthalpies usually start from red P or else from white P, which lies higher)."], "caution": "Some of these results are doubtful; see the notes after them.", "values": {"formation_energy_eV_per_atom": -1.1, "energy_above_hull_meV_per_atom": 17, "cohesive_energy_eV_per_atom": 4.19, "band_gap_eV": 0.0, "states_at_fermi_level_per_eV_per_atom": 0.2, "unenhanced_sommerfeld_coefficient_mJ_per_K2_per_mol_of_atoms": 0.46, "density_g_per_cm3": 5.64, "volume_Å3_per_atom": 22.1, "magnetic_order": "none", "dimensions_of_bonding": 3, "is_polar": false, "nearest_neighbours_Å": {"Pd–P": 2.34, "Sr–P": 3.11}, "neighbours": {"Sr": "4 P (3 at 3.11 and 1 at 3.12 Å) [SrP₄, all to one side, with angles of 81 and 118°]", "Pd": "3 P at 2.34 Å [PdP₃ trigonal plane]", "P": "3 Pd at 2.34 Å and 4 Sr (3 at 3.11 and 1 at 3.12 Å)"}, "shortest_distances_of_other_pairs_Å": {"Sr–Pd": 3.39, "Sr–Sr": 3.96, "Pd–Pd": 3.98}, "lowest_mixture_of_other_formulas": [{"formula": "Sr5Pd6P6", "space_group": "Pmma", "share_of_atoms": 0.63, "formation_energy_eV_per_atom": -1.072, "structure_is_by_analogy": true}, {"formula": "Sr3P2", "space_group": "I-42d", "share_of_atoms": 0.185, "formation_energy_eV_per_atom": -1.259, "structure_is_from": "the Materials Project"}, {"formula": "SrPd3P", "space_group": "I4_1md", "share_of_atoms": 0.185, "formation_energy_eV_per_atom": -0.86, "structure_is_from": "OQMD"}], "energy_above_that_mixture_meV_per_atom": -33}, "structure": {"cell": {"a": 6.425}, "sites": [["Sr", "4a", 0.1018, 0.1018, 0.1018], ["Pd", "4a", 0.4074, 0.4074, 0.4074], ["P", "4a", 0.8219, 0.8219, 0.8219]], "relaxed_in": "r²SCAN", "before_relaxation": {"source": "a calculated one from the Alexandria database", "space_group": "P2_13", "cell": {"a": 6.459}, "sites": [["Sr", "4a", 0.0998, 0.0998, 0.0998], ["Pd", "4a", 0.4081, 0.4081, 0.4081], ["P", "4a", 0.8205, 0.8205, 0.8205]]}}, "notes_on_the_results": {"notes": ["Through its 4 P, Sr shares edges with 3 Pd, and corners with 12 Sr (Sr–P–Sr 79 to 133°) and 6 Pd. Through its 3 P, Pd shares edges with 3 Sr, and corners with 6 Sr and 6 Pd (Pd–P–Pd 116°).", "The crystal lies 17 meV per atom above another structure of this formula, one built by analogy with a form of SrPdAs, in space group P6_3/mmc. That structure has a formation energy of −1.117 eV per atom and 22.0 Å³ per atom, and is listed with 6 atoms in its primitive cell. On its own mesh of k-points, that structure's gap is zero in r²SCAN.", "No lower state came from starting with parallel spins.", "It has no gap, as the valence and conduction bands overlap, by at least 0.34 eV."]}, "run_times": {"relaxation_and_ground_state": ["The learned potential PET-MAD, first guess at the structure, which DFT may not use (12 atoms): 10 s on 4 vCPUs (AMD EPYC).", "r²SCAN single point, 5 runs (12 atoms): from 13 s (32 k-points, spin-polarised) to 33 s (432 k-points) on 4 vCPUs (Intel Xeon), summing to 1.8 min.", "r²SCAN relaxation (12 atoms, 128 k-points, 5 steps): 27 s on 4 vCPUs (Intel Xeon).", "r²SCAN single point with band energies, 2 runs (12 atoms, 250 k-points): 20 s (bands at 60 k-points) and 27 s (bands at 181 k-points) on 16 vCPUs (Intel Xeon).", "r²SCAN single point with band energies, 2 runs (12 atoms, 250 k-points): 24 s (bands at 14 k-points) and 34 s (bands at 29 k-points) on 4 vCPUs (Intel Xeon).", "Together these used 26 vCPU-minutes."]}}